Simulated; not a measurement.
{"material": "amorphous SiO₂/largely crystalline HfO₂ with an oxide layer of 75% Mg and 25% Ge", "family": "dipole layers between amorphous silica and largely crystalline hafnia", "design": {"dopant": "Ge", "codopant": "Mg", "share": 75}, "added_cations_1e14_per_cm2": {"Ge": 1.81, "Mg": 5.44}, "method": "Learned potentials made this structure. NEP89 quenched the two films, and PET-MAD relaxed them, and then, with every mass set to 25 u, melted the middle of the stack at 5000 K, held it at 3200 K for 4.5 ps, cooled it to 1400 K in 9 ps and then to 100 K, and relaxed it. r²SCAN at 500 eV (PAW, Γ point, dipole correction) then relaxed it for up to 12 steps, towards 0.12 eV/Å. Atoms tagged 0 stayed where the potentials put them, and those tagged 2 moved as one body. The undoped stacks' and crystalline oxides' values were calculated beforehand in the DFT code, with the same PAW files. A threshold shift is the vacuum step of a blank, which is the same stack with a layer of HfO₂, less this stack's.", "check_against_measurements": "This method missed its check: for six elements, differences between mean shifts were 0.32 V off, where 0.25 was allowed and predicting no change gives 0.44. That supports a large change's direction, and not its size. The other quantities are unchecked. No measured shift was compared for Ge.", "limits": "There is no silicon channel, gate metal or fixed charge, and the layer was put at the interface by hand. The potentials have no explicit long-range electrostatics. PET-MAD's energies favour large dipoles more than r²SCAN's do, so it probably exaggerates differences between layers. The slab's free faces can set its gap. The melt's height is fixed by an assumed volume for each oxide, which the added thickness mostly repeats.", "note": "This is one small glass. Its step scatters from glass to glass by 0.6 to 1.2 V, depending on the layer, so only the mean of many is a prediction. A state's shares are as the DFT code divides it among the atoms, and another division would give other shares.", "zero_of_the_shifts": "The blank only adds HfO₂ to HfO₂, which should shift nothing, yet its vacuum step lies 0.26 ± 0.05 V from that of the stack with no layer, for an unknown cause. So the zero of these shifts is unsure by about that much, and those from the blank were mostly more negative than the measured ones.", "threshold_shift_of_all_cells_V": {"mean": -0.305, "standard_error": 0.086, "cells": 127, "mean_from_the_stack_with_no_layer": -0.042}, "r2SCAN": {"vacuum_step_hafnia_less_silica_eV": -2.895, "slab_gap_eV": 2.203, "highest_filled_state_shares": {"Si": 0.04, "O": 0.94, "Hf": 0.0, "Mg": 0.02, "Ge": 0.0}, "lowest_empty_state_shares": {"Si": 0.0, "O": 0.39, "Hf": 0.6, "Mg": 0.0, "Ge": 0.01}, "threshold_shift_V": 0.983, "largest_force_left_eV_per_angstrom": 0.635, "dopants": {"Ge": {"effective_coordination_number": 4.6, "oxygen_bond_angstrom": 1.795, "share_of_its_oxygens_on_Si": 0.22, "share_of_its_oxygens_on_Hf": 0.67}, "Mg": {"effective_coordination_number": 3.88, "oxygen_bond_angstrom": 2.0, "share_of_its_oxygens_on_Si": 0.79, "share_of_its_oxygens_on_Hf": 0.32}}, "Si_O_Si_bridges": 40, "oxygens_on_one_Si": 16, "O_O_bonds": 0}, "structure_from_the_learned_potentials": {"cell_angstrom": [10.5, 10.5, 28.0], "elements": "Si Si O O O O Si Si O Si Si Si O O Si O O O O O Si Si Si O Si Si O O Si Si O Si O O O O O Si Si O O O O O O O O O O O Si O Si O O O Si O O O Si O O O O O O O O Si Si O O O O O O O O Hf Hf O Hf Hf O O Hf O O Hf Hf O O O Hf O O O O O O O Hf O O Hf Hf Hf Hf O O Hf Hf O O O Hf Hf O O O O O O Hf O O Hf Hf O O O O Hf O O Hf O O O Hf O Hf O Mg Mg O O Mg Mg O O O O Ge Mg Ge O Mg O O O", "tags": "010100010111011111010101011000001110111100011011101101011010000110011010122222112222222112211212121211111112222112212221112122121212211111221111111111111111111111", "positions_angstrom": [[0.085, 1.847, 6.121], [0.984, 8.087, 9.237], [5.733, 1.923, 8.783], [1.501, 1.747, 10.822], [9.48, 2.924, 5.49], [9.494, 8.159, 6.061], [8.336, 3.964, 6.116], [1.954, 8.764, 14.108], [6.788, 7.422, 5.831], [2.356, 3.082, 10.734], [6.832, 2.138, 9.964], [3.567, 3.049, 13.631], [6.843, 3.628, 5.542], [7.059, 8.38, 10.443], [5.622, 7.692, 10.856], [5.304, 5.638, 16.25], [9.399, 8.71, 9.917], [10.104, 5.479, 14.357], [8.656, 5.58, 6.012], [5.841, 6.101, 11.125], [0.212, 9.227, 6.412], [0.217, 5.191, 10.231], [4.4, 2.756, 8.388], [7.74, 4.686, 12.524], [8.275, 7.118, 6.493], [8.348, 7.545, 9.683], [1.437, 8.845, 10.561], [4.267, 8.167, 5.049], [3.259, 9.254, 5.8], [3.869, 7.798, 8.168], [1.657, 8.867, 5.688], [5.261, 3.991, 5.803], [4.684, 2.573, 16.215], [8.255, 6.048, 10.324], [8.98, 7.582, 13.019], [4.216, 2.88, 5.178], [1.918, 10.187, 13.336], [5.462, 5.193, 14.725], [4.935, 8.003, 13.84], [3.65, 3.089, 9.732], [1.594, 2.156, 5.572], [10.28, 0.24, 5.925], [2.362, 7.375, 8.596], [4.696, 7.96, 9.57], [3.04, 9.492, 19.144], [8.092, 7.309, 8.113], [8.365, 1.643, 9.378], [1.667, 4.489, 10.284], [6.817, 3.714, 10.318], [3.715, 9.208, 7.37], [7.173, 5.11, 11.122], [6.77, 1.034, 11.155], [5.203, 6.975, 5.728], [6.683, 4.035, 14.833], [8.313, 3.641, 7.697], [6.972, 1.082, 14.808], [8.838, 9.179, 13.31], [0.012, 2.103, 7.722], [0.164, 6.569, 9.346], [4.516, 6.73, 7.168], [3.172, 1.799, 5.849], [5.078, 5.465, 5.103], [3.427, 1.845, 7.46], [0.024, 5.709, 11.808], [9.829, 3.893, 9.673], [3.462, 0.288, 5.292], [4.916, 3.97, 7.415], [2.23, 2.74, 14.571], [4.152, 4.494, 14.158], [9.313, 2.744, 8.59], [10.267, 6.574, 13.139], [0.502, 9.185, 8.03], [9.273, 9.48, 14.922], [4.35, 4.271, 21.138], [1.873, 2.516, 22.896], [4.682, 6.021, 22.949], [9.932, 2.514, 22.95], [1.873, 6.018, 22.896], [9.655, 2.912, 15.226], [9.772, 5.975, 17.581], [3.239, 9.518, 21.422], [7.122, 9.52, 22.894], [5.827, 7.767, 22.524], [0.576, 4.263, 22.525], [4.35, 0.769, 21.139], [1.822, 7.769, 20.937], [0.575, 7.764, 22.524], [2.97, 7.658, 17.259], [3.343, 7.922, 14.095], [0.578, 0.764, 22.525], [8.49, 9.517, 21.422], [2.938, 6.087, 19.344], [7.246, 2.458, 17.086], [9.602, 0.765, 21.138], [4.07, 9.425, 17.285], [7.072, 7.764, 20.937], [1.688, 9.416, 15.652], [1.873, 9.516, 22.896], [0.507, 9.628, 18.695], [7.124, 6.02, 22.897], [0.656, 4.577, 17.007], [3.246, 0.9, 17.43], [9.46, 2.436, 17.088], [0.449, 2.568, 18.715], [4.742, 1.933, 13.678], [1.617, 7.802, 18.811], [1.663, 4.265, 18.821], [3.238, 6.02, 21.423], [5.825, 0.767, 22.525], [4.681, 9.517, 22.949], [7.12, 2.516, 22.894], [4.304, 6.155, 17.812], [7.212, 9.699, 15.685], [9.933, 6.015, 22.947], [1.822, 4.267, 20.939], [5.91, 5.716, 18.903], [8.489, 2.514, 21.424], [8.489, 6.015, 21.422], [4.679, 2.521, 22.951], [0.496, 6.0, 19.126], [2.932, 2.471, 19.321], [7.974, 8.122, 16.976], [9.6, 4.263, 21.139], [7.872, 9.529, 19.336], [3.239, 2.52, 21.422], [7.072, 0.766, 20.938], [8.312, 2.455, 19.294], [5.824, 4.268, 22.526], [10.277, 9.577, 16.7], [7.07, 4.269, 20.94], [8.538, 4.405, 17.348], [1.822, 0.77, 20.938], [9.6, 7.766, 21.135], [7.117, 7.722, 18.784], [0.901, 7.641, 13.646], [5.597, 2.51, 18.914], [7.139, 0.839, 18.704], [0.614, 0.983, 16.754], [4.351, 7.769, 21.136], [9.932, 9.515, 22.949], [1.601, 0.856, 18.75], [5.921, 10.418, 17.323], [7.097, 4.098, 18.751], [5.256, 8.05, 18.163], [8.581, 4.204, 14.096], [0.82, 4.046, 15.06], [3.386, 4.204, 17.688], [7.237, 9.458, 13.581], [1.098, 10.461, 11.495], [6.126, 0.722, 12.956], [8.378, 6.124, 19.19], [9.484, 10.191, 12.262], [3.041, 3.393, 12.174], [0.255, 7.659, 17.157], [6.266, 2.456, 15.571], [1.789, 0.894, 14.986], [4.125, 2.529, 17.883], [8.63, 0.401, 17.178], [8.361, 10.24, 10.59], [5.114, 8.448, 12.264], [5.747, 6.597, 13.968], [5.3, 8.961, 15.206]]}, "structure_after_r2SCAN": {"cell_angstrom": [10.5, 10.5, 28.0], "elements": "Si Si O O O O Si Si O Si Si Si O O Si O O O O O Si Si Si O Si Si O O Si Si O Si O O O O O Si Si O O O O O O O O O O O Si O Si O O O Si O O O Si O O O O O O O O Si Si O O O O O O O O Hf Hf O Hf Hf O O Hf O O Hf Hf O O O Hf O O O O O O O Hf O O Hf Hf Hf Hf O O Hf Hf O O O Hf Hf O O O O O O Hf O O Hf Hf O O O O Hf O O Hf O O O Hf O Hf O Mg Mg O O Mg Mg O O O O Ge Mg Ge O Mg O O O", "tags": "010100010111011111010101011000001110111100011011101101011010000110011010122222112222222112211212121211111112222112212221112122121212211111221111111111111111111111", "positions_angstrom": [[0.085, 1.847, 6.121], [0.994, 8.089, 9.241], [5.733, 1.923, 8.783], [1.545, 1.775, 10.941], [9.48, 2.924, 5.49], [9.494, 8.159, 6.061], [8.336, 3.964, 6.116], [1.951, 8.571, 14.009], [6.788, 7.422, 5.831], [2.393, 3.104, 10.751], [6.844, 2.085, 9.93], [3.526, 3.004, 13.607], [6.843, 3.628, 5.542], [7.095, 8.286, 10.428], [5.658, 7.584, 10.754], [5.702, 4.992, 16.415], [9.429, 8.672, 9.9], [9.867, 5.465, 14.446], [8.656, 5.58, 6.012], [5.847, 5.996, 11.007], [0.212, 9.227, 6.412], [0.22, 5.148, 10.262], [4.4, 2.756, 8.388], [7.802, 4.862, 12.502], [8.275, 7.118, 6.493], [8.402, 7.493, 9.665], [1.459, 8.844, 10.557], [4.267, 8.167, 5.049], [3.259, 9.254, 5.8], [3.869, 7.798, 8.168], [1.657, 8.867, 5.688], [5.261, 3.991, 5.803], [4.481, 2.3, 15.899], [8.311, 5.976, 10.253], [8.986, 7.546, 12.817], [4.216, 2.88, 5.178], [1.805, 10.0, 13.268], [5.483, 4.952, 14.768], [4.821, 7.777, 13.685], [3.687, 3.066, 9.763], [1.594, 2.156, 5.572], [10.28, 0.24, 5.925], [2.362, 7.375, 8.596], [4.724, 7.966, 9.532], [2.851, 9.288, 18.736], [8.092, 7.309, 8.113], [8.372, 1.616, 9.342], [1.68, 4.475, 10.254], [6.885, 3.622, 10.398], [3.715, 9.208, 7.37], [7.219, 5.078, 11.069], [6.756, 0.912, 11.042], [5.203, 6.975, 5.728], [6.576, 3.765, 14.43], [8.313, 3.641, 7.697], [6.907, 0.882, 14.491], [8.796, 9.133, 13.102], [0.012, 2.103, 7.722], [0.184, 6.552, 9.426], [4.516, 6.73, 7.168], [3.172, 1.799, 5.849], [5.078, 5.465, 5.103], [3.427, 1.845, 7.46], [0.047, 5.532, 11.91], [9.832, 3.842, 9.715], [3.462, 0.288, 5.292], [4.916, 3.97, 7.415], [2.169, 2.531, 14.411], [4.039, 4.409, 14.347], [9.313, 2.744, 8.59], [10.156, 6.486, 13.153], [0.502, 9.185, 8.03], [9.199, 9.446, 14.688], [4.112, 4.106, 20.729], [1.635, 2.351, 22.487], [4.444, 5.856, 22.541], [9.694, 2.349, 22.542], [1.635, 5.854, 22.488], [9.613, 2.695, 14.879], [9.651, 5.797, 16.956], [3.001, 9.353, 21.014], [6.884, 9.355, 22.486], [5.589, 7.602, 22.116], [0.338, 4.098, 22.117], [4.112, 0.604, 20.73], [1.584, 7.604, 20.528], [0.337, 7.6, 22.116], [2.848, 7.341, 16.934], [3.237, 7.595, 13.814], [0.34, 0.599, 22.117], [8.252, 9.352, 21.014], [2.739, 5.883, 18.965], [7.004, 2.315, 16.68], [9.364, 0.6, 20.729], [3.793, 9.235, 16.835], [6.834, 7.6, 20.529], [2.059, 9.249, 15.56], [1.635, 9.351, 22.487], [0.291, 9.408, 18.454], [6.886, 5.855, 22.488], [0.607, 4.44, 16.585], [2.989, 0.761, 17.077], [9.229, 2.222, 16.72], [0.226, 2.397, 18.28], [4.782, 1.927, 13.508], [1.438, 7.58, 18.398], [1.46, 4.107, 18.403], [3.0, 5.855, 21.014], [5.587, 0.602, 22.116], [4.443, 9.352, 22.541], [6.882, 2.351, 22.486], [4.195, 5.935, 17.533], [7.023, 9.565, 15.405], [9.695, 5.85, 22.539], [1.584, 4.102, 20.531], [5.641, 5.662, 18.833], [8.251, 2.349, 21.015], [8.251, 5.85, 21.014], [4.441, 2.356, 22.542], [0.27, 5.827, 18.642], [2.68, 2.306, 18.944], [7.986, 8.065, 16.65], [9.362, 4.098, 20.73], [7.619, 9.379, 18.961], [3.001, 2.355, 21.014], [6.834, 0.602, 20.53], [8.035, 2.384, 18.876], [5.586, 4.104, 22.118], [9.866, 9.348, 16.578], [6.831, 4.104, 20.531], [8.452, 4.189, 16.879], [1.584, 0.605, 20.529], [9.362, 7.601, 20.727], [6.928, 7.549, 18.404], [0.788, 7.497, 13.761], [5.366, 2.386, 18.567], [6.84, 0.747, 18.336], [0.35, 0.662, 16.442], [4.113, 7.604, 20.728], [9.694, 9.35, 22.541], [1.37, 0.662, 18.37], [5.664, 10.3, 16.969], [6.862, 4.059, 18.205], [5.184, 7.812, 17.503], [8.492, 4.031, 13.972], [0.735, 3.848, 14.722], [3.231, 4.035, 17.324], [7.17, 9.271, 13.34], [1.061, 10.456, 11.45], [6.03, 0.445, 12.72], [8.144, 5.913, 18.643], [9.432, 10.206, 12.119], [3.08, 3.534, 12.179], [0.169, 7.522, 16.73], [6.006, 2.204, 15.13], [1.747, 0.693, 14.913], [3.909, 2.343, 17.541], [8.345, 0.261, 16.907], [8.374, 10.226, 10.426], [5.1, 8.244, 12.166], [5.658, 6.449, 14.179], [5.099, 8.916, 14.876]]}, "run_times": ["melt and quench of 2 cells with the learned potential PET-MAD, 64 runs (162 atoms): 1,965 to 5,062 s each on 4 vCPUs (AMD EPYC, Intel Xeon).", "r²SCAN relaxation, 128 runs (162 atoms): 95 to 1,274 s each on 16 vCPUs (AMD EPYC, Intel Xeon).", "HSE06 single point, 3 runs (162 atoms): 422 to 584 s each on 16 vCPUs (AMD EPYC)."]}